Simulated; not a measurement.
{"material": "amorphous SiO₂/largely crystalline HfO₂ with an oxide layer of 75% Nd and 25% Sm", "family": "dipole layers between amorphous silica and largely crystalline hafnia", "design": {"dopant": "Sm", "codopant": "Nd", "share": 75}, "added_cations_1e14_per_cm2": {"Nd": 5.44, "Sm": 1.81}, "method": "Learned potentials made this structure. NEP89 quenched the two films, and PET-MAD relaxed them, and then, with every mass set to 25 u, melted the middle of the stack at 5000 K, held it at 3200 K for 4.5 ps, cooled it to 1400 K in 9 ps and then to 100 K, and relaxed it. r²SCAN in our DFT code at 500 eV (PAW, Γ point, dipole correction) then relaxed it for up to 12 steps, towards 0.12 eV/Å. Atoms tagged 0 stayed where the potentials put them, and those tagged 2 moved as one body. The undoped stacks' and crystalline oxides' values were calculated beforehand in our DFT code, with the same PAW files. A threshold shift is the vacuum step of a blank, which is the same stack with a layer of HfO₂, less this stack's. The learned potential is poor for open 4f shells, so it melted La in place of Nd, and only the DFT relaxation tells the two apart. There Nd is trivalent, with its 4f electrons held in the core, so their levels are left out of the gap. The learned potential is poor for open 4f shells, so it melted Y in place of Sm, and only the DFT relaxation tells the two apart. There Sm is trivalent, with its 4f electrons held in the core, so their levels are left out of the gap.", "check_against_measurements": "This method missed its check: for six elements, differences between mean shifts were 0.32 V off, where 0.25 was allowed and predicting no change gives 0.44. That supports a large change's direction, and not its size. The other quantities are unchecked. No measured shift was compared for Nd. No measured shift was compared for Sm.", "limits": "There is no silicon channel, gate metal or fixed charge, and the layer was put at the interface by hand. The potentials have no explicit long-range electrostatics. PET-MAD's energies favour large dipoles more than r²SCAN's do, so it probably exaggerates differences between layers. The slab's free faces can set its gap. The melt's height is fixed by an assumed volume for each oxide, which the added thickness mostly repeats.", "note": "This is one small glass. Its step scatters from glass to glass by 0.6 to 1.2 V, depending on the layer, so only the mean of many is a prediction. A state's shares are as our DFT code divides it among the atoms, and another division would give other shares.", "caution": "Some of these results are doubtful; see the notes after them.", "zero_of_the_shifts": "The blank only adds HfO₂ to HfO₂, which should shift nothing, yet its vacuum step lies 0.26 ± 0.05 V from that of the stack with no layer, for an unknown cause. So the zero of these shifts is unsure by about that much, and those from the blank were mostly more negative than the measured ones.", "threshold_shift_of_all_cells_V": {"mean": -0.48, "standard_error": 0.07, "cells": 128, "mean_from_the_stack_with_no_layer": -0.215}, "r2SCAN": {"vacuum_step_hafnia_less_silica_eV": -1.94, "slab_gap_eV": 3.847, "highest_filled_state_shares": {"O": 0.95, "Si": 0.03, "Hf": 0.0, "Nd": 0.01, "Sm": 0.01}, "lowest_empty_state_shares": {"O": 0.39, "Si": 0.0, "Hf": 0.61, "Nd": 0.0, "Sm": 0.0}, "threshold_shift_V": 0.045, "largest_force_left_eV_per_angstrom": 0.101, "dopants": {"Nd": {"effective_coordination_number": 5.62, "oxygen_bond_angstrom": 2.414, "share_of_its_oxygens_on_Si": 0.71, "share_of_its_oxygens_on_Hf": 0.39}, "Sm": {"effective_coordination_number": 6.17, "oxygen_bond_angstrom": 2.343, "share_of_its_oxygens_on_Si": 0.69, "share_of_its_oxygens_on_Hf": 0.15}}, "Si_O_Si_bridges": 39, "oxygens_on_one_Si": 19, "O_O_bonds": 0}, "structure_from_the_learned_potentials": {"cell_angstrom": [10.5, 10.5, 29.0], "elements": "O O O O Si Si O Si Si Si Si O O Si O O O O Si O O O Si O O O Si Si O Si Si Si Si O O O O Si O O O Si O Si O O O O Si O O O O O O Si Si O Si O O O O O Si O O O O Si O O Hf O O O O O O O O O O O O O O Hf O Hf O Hf O O Hf O O O O O Hf Hf O Hf O O O O O Hf O Hf Hf Hf O Hf O Hf O Hf O O O O O O Hf Hf Hf O Hf O O O Hf Hf Hf O O O O Hf Hf O Nd O Nd Nd O O O O Sm O Nd Sm O O Nd O Nd O O O", "tags": "11100110101111110100100100100100010101110111101110000011010011101010010111211112112221122211221212112121222222211222121212121112221211212112111211111111111111111111", "positions_angstrom": [[1.474, 2.81, 9.937], [9.943, 4.671, 15.551], [3.754, 3.286, 11.025], [1.158, 9.436, 7.175], [10.282, 9.322, 7.981], [7.861, 6.915, 11.592], [1.873, 9.731, 13.096], [3.871, 9.848, 6.489], [2.516, 2.226, 11.022], [7.702, 5.45, 6.441], [4.026, 0.152, 9.361], [4.575, 5.913, 11.022], [1.099, 5.166, 11.002], [2.997, 5.762, 17.262], [5.677, 7.99, 18.051], [10.26, 5.402, 13.21], [6.388, 6.367, 6.242], [9.864, 1.232, 11.296], [8.786, 3.986, 8.834], [4.925, 8.612, 6.319], [10.278, 4.59, 8.856], [4.45, 1.598, 8.811], [5.206, 7.167, 7.002], [9.443, 6.836, 11.146], [5.641, 7.363, 8.567], [8.546, 9.056, 5.401], [4.417, 4.507, 11.906], [4.771, 2.083, 7.298], [7.656, 3.997, 5.706], [1.155, 4.371, 9.597], [1.164, 9.407, 5.563], [3.706, 4.853, 7.898], [9.131, 0.048, 5.804], [5.048, 4.857, 8.843], [3.899, 6.18, 6.962], [8.233, 3.549, 10.25], [9.299, 10.493, 7.434], [8.971, 5.516, 14.32], [7.01, 8.347, 11.634], [5.853, 3.951, 12.436], [9.624, 7.906, 7.521], [9.469, 10.239, 10.806], [3.632, 4.752, 13.304], [6.62, 9.816, 11.013], [5.198, 9.82, 10.154], [0.422, 7.996, 5.155], [3.848, 8.227, 13.476], [7.04, 6.109, 10.456], [5.596, 6.119, 9.721], [3.931, 3.467, 7.066], [6.352, 2.299, 7.165], [4.395, 0.877, 6.254], [0.125, 0.099, 5.098], [2.744, 9.601, 5.305], [1.491, 5.483, 16.752], [0.968, 8.839, 15.863], [9.46, 7.758, 5.885], [1.419, 7.274, 12.314], [7.792, 2.586, 6.512], [8.871, 6.288, 5.665], [7.877, 6.504, 13.17], [7.91, 10.329, 10.195], [9.497, 9.434, 12.224], [8.246, 1.367, 5.522], [2.221, 8.177, 13.379], [8.867, 2.793, 7.723], [2.108, 1.972, 12.566], [2.251, 5.004, 8.596], [7.91, 5.144, 8.046], [0.264, 6.229, 11.886], [3.472, 9.816, 8.077], [10.366, 9.552, 9.593], [2.03, 2.648, 18.351], [8.271, 6.077, 20.315], [1.432, 9.543, 23.899], [0.805, 0.995, 18.681], [2.998, 0.668, 10.551], [0.312, 3.571, 18.568], [6.819, 9.31, 16.125], [6.674, 6.045, 23.902], [3.065, 9.305, 20.048], [5.659, 5.813, 19.312], [1.746, 7.793, 22.083], [9.49, 9.548, 23.85], [9.486, 6.052, 23.857], [0.273, 9.321, 19.745], [8.574, 0.519, 17.954], [5.527, 0.795, 23.471], [4.277, 4.302, 21.889], [8.119, 6.048, 22.38], [5.655, 9.605, 19.873], [4.416, 7.709, 19.709], [4.277, 0.795, 21.884], [7.002, 4.297, 22.086], [10.125, 6.14, 17.016], [7.001, 0.796, 22.086], [3.305, 0.843, 18.309], [4.233, 6.055, 23.848], [6.378, 6.274, 16.011], [3.863, 5.69, 15.906], [5.531, 4.297, 23.474], [4.736, 0.88, 19.765], [7.001, 7.797, 22.089], [4.472, 4.304, 19.888], [1.75, 0.795, 22.082], [9.529, 0.797, 21.896], [9.488, 2.546, 23.851], [6.676, 9.547, 23.902], [1.747, 4.299, 22.077], [2.865, 9.544, 22.366], [4.234, 9.548, 23.839], [7.028, 9.663, 18.147], [6.95, 6.318, 17.858], [0.284, 0.795, 23.477], [9.528, 4.299, 21.897], [5.526, 7.796, 23.475], [0.02, 6.191, 19.101], [0.285, 4.296, 23.478], [2.761, 2.578, 16.438], [0.282, 7.794, 23.481], [8.341, 7.774, 18.1], [1.431, 6.042, 23.9], [8.277, 9.566, 20.176], [1.431, 2.549, 23.894], [8.481, 4.93, 17.856], [10.341, 9.677, 15.092], [4.504, 1.492, 16.473], [2.867, 6.046, 22.369], [8.117, 9.547, 22.378], [4.234, 2.547, 23.838], [9.39, 4.406, 19.677], [6.675, 2.546, 23.898], [5.772, 0.742, 17.879], [7.932, 4.206, 14.252], [8.119, 2.546, 22.377], [9.488, 7.762, 19.806], [2.866, 2.548, 22.364], [5.596, 2.668, 19.78], [8.685, 2.529, 20.181], [9.529, 7.794, 21.896], [2.986, 2.654, 20.189], [9.515, 0.684, 19.673], [1.81, 9.741, 18.52], [4.276, 7.795, 21.886], [1.688, 4.03, 14.668], [1.69, 7.731, 14.876], [7.742, 2.489, 12.149], [8.835, 2.451, 15.861], [6.32, 0.31, 12.254], [5.682, 2.823, 15.685], [2.205, 9.688, 16.516], [3.312, 6.084, 20.358], [5.626, 4.682, 14.644], [0.352, 2.256, 14.88], [8.188, 9.076, 14.294], [0.221, 0.709, 13.335], [8.516, 1.139, 14.038], [3.305, 4.45, 18.224], [4.611, 8.175, 15.888], [0.426, 8.106, 17.213], [4.003, 0.152, 12.941], [3.227, 7.247, 17.955], [4.428, 0.1, 15.126], [9.103, 6.884, 15.312]]}, "structure_after_r2SCAN": {"cell_angstrom": [10.5, 10.5, 29.0], "elements": "O O O O Si Si O Si Si Si Si O O Si O O O O Si O O O Si O O O Si Si O Si Si Si Si O O O O Si O O O Si O Si O O O O Si O O O O O O Si Si O Si O O O O O Si O O O O Si O O Hf O O O O O O O O O O O O O O Hf O Hf O Hf O O Hf O O O O O Hf Hf O Hf O O O O O Hf O Hf Hf Hf O Hf O Hf O Hf O O O O O O Hf Hf Hf O Hf O O O Hf Hf Hf O O O O Hf Hf O Nd O Nd Nd O O O O Sm O Nd Sm O O Nd O Nd O O O", "tags": "11100110101111110100100100100100010101110111101110000011010011101010010111211112112221122211221212112121222222211222121212121112221211212112111211111111111111111111", "positions_angstrom": [[1.358, 2.826, 9.907], [9.859, 4.846, 15.443], [3.664, 3.379, 10.844], [1.158, 9.436, 7.175], [10.282, 9.322, 7.981], [7.844, 7.013, 11.517], [1.847, 9.837, 12.932], [3.871, 9.848, 6.489], [2.468, 2.287, 10.938], [7.702, 5.45, 6.441], [3.975, 0.171, 9.347], [4.524, 5.978, 10.968], [1.055, 5.212, 10.943], [2.956, 6.064, 17.021], [5.634, 8.284, 17.875], [10.285, 5.571, 13.135], [6.388, 6.367, 6.242], [9.698, 1.308, 11.193], [8.786, 3.986, 8.834], [4.925, 8.612, 6.319], [10.261, 4.63, 8.785], [4.45, 1.598, 8.811], [5.206, 7.167, 7.002], [9.421, 6.93, 11.056], [5.641, 7.363, 8.567], [8.546, 9.056, 5.401], [4.321, 4.545, 11.787], [4.771, 2.083, 7.298], [7.656, 3.997, 5.706], [1.114, 4.398, 9.55], [1.164, 9.407, 5.563], [3.706, 4.853, 7.898], [9.131, 0.048, 5.804], [5.059, 4.857, 8.834], [3.899, 6.18, 6.962], [8.253, 3.61, 10.266], [9.299, 10.493, 7.434], [8.954, 5.672, 14.186], [6.941, 8.41, 11.6], [5.746, 3.955, 12.303], [9.624, 7.906, 7.521], [9.375, 10.295, 10.721], [3.51, 4.797, 13.166], [6.568, 9.865, 10.951], [5.097, 9.83, 10.188], [0.422, 7.996, 5.155], [3.835, 8.373, 13.359], [7.019, 6.142, 10.447], [5.584, 6.134, 9.701], [3.931, 3.467, 7.066], [6.352, 2.299, 7.165], [4.395, 0.877, 6.254], [0.125, 0.099, 5.098], [2.744, 9.601, 5.305], [1.462, 5.726, 16.508], [0.948, 8.99, 15.682], [9.46, 7.758, 5.885], [1.439, 7.385, 12.13], [7.792, 2.586, 6.512], [8.871, 6.288, 5.665], [7.856, 6.622, 13.098], [7.833, 10.297, 10.058], [9.385, 9.509, 12.146], [8.246, 1.367, 5.522], [2.205, 8.297, 13.218], [8.867, 2.793, 7.723], [2.154, 2.067, 12.504], [2.251, 5.004, 8.596], [7.91, 5.144, 8.046], [0.263, 6.341, 11.77], [3.472, 9.816, 8.077], [10.347, 9.583, 9.588], [1.962, 2.944, 18.086], [8.192, 6.395, 20.061], [1.35, 9.847, 23.648], [0.725, 1.293, 18.384], [2.925, 0.723, 10.49], [0.237, 3.868, 18.323], [6.743, 9.549, 15.934], [6.592, 6.348, 23.651], [3.003, 9.635, 19.799], [5.582, 6.1, 19.11], [1.664, 8.096, 21.831], [9.408, 9.852, 23.598], [9.404, 6.356, 23.606], [0.219, 9.643, 19.505], [8.488, 0.874, 17.696], [5.445, 1.099, 23.22], [4.195, 4.606, 21.638], [8.037, 6.352, 22.129], [5.595, 9.898, 19.685], [4.344, 7.991, 19.482], [4.195, 1.099, 21.633], [6.92, 4.601, 21.835], [10.091, 6.341, 16.847], [6.919, 1.1, 21.835], [3.222, 1.141, 18.037], [4.151, 6.359, 23.596], [6.365, 6.606, 15.838], [3.846, 6.044, 15.69], [5.449, 4.6, 23.223], [4.64, 1.143, 19.522], [6.919, 8.101, 21.838], [4.397, 4.588, 19.643], [1.668, 1.099, 21.831], [9.447, 1.1, 21.645], [9.406, 2.85, 23.6], [6.594, 9.851, 23.651], [1.665, 4.603, 21.826], [2.783, 9.848, 22.115], [4.152, 9.851, 23.588], [6.965, 9.953, 17.931], [6.91, 6.624, 17.689], [0.202, 1.098, 23.226], [9.446, 4.603, 21.646], [5.444, 8.1, 23.224], [-0.033, 6.447, 18.928], [0.203, 4.599, 23.227], [2.764, 2.911, 16.191], [0.2, 8.097, 23.229], [8.317, 8.066, 17.87], [1.349, 6.345, 23.649], [8.223, 9.875, 19.908], [1.349, 2.852, 23.642], [8.393, 5.184, 17.664], [10.273, 9.804, 14.965], [4.476, 1.764, 16.247], [2.785, 6.35, 22.118], [8.035, 9.85, 22.127], [4.152, 2.851, 23.587], [9.313, 4.688, 19.454], [6.593, 2.85, 23.647], [5.686, 0.987, 17.67], [7.937, 4.332, 14.061], [8.037, 2.85, 22.126], [9.46, 8.065, 19.556], [2.784, 2.852, 22.113], [5.493, 2.938, 19.547], [8.608, 2.818, 19.944], [9.447, 8.097, 21.645], [2.88, 2.953, 19.933], [9.453, 0.99, 19.407], [1.748, 10.04, 18.264], [4.194, 8.099, 21.635], [1.598, 4.224, 14.539], [1.615, 7.863, 14.692], [7.634, 2.561, 12.129], [8.735, 2.653, 15.731], [6.294, 0.425, 12.147], [5.784, 3.064, 15.615], [2.19, 9.876, 16.266], [3.221, 6.379, 20.114], [5.586, 4.928, 14.481], [0.285, 2.453, 14.824], [8.193, 9.191, 14.195], [0.18, 0.877, 13.247], [8.422, 1.262, 13.981], [3.255, 4.754, 17.981], [4.602, 8.44, 15.721], [0.426, 8.308, 17.064], [3.955, 0.236, 12.774], [3.184, 7.544, 17.718], [4.411, 0.358, 14.928], [9.1, 7.076, 15.152]]}, "notes_on_the_results": {"known_limit": "Where our DFT code holds a lanthanide's 4f shell in the core, it uses pslibrary's PAW files with an added f projector. That projector was set by agreement with VASP, so a repeat in VASP isn't wholly independent. "}, "run_times": ["melt and quench of 2 cells with the learned potential PET-MAD, 64 runs (164 atoms): 2,916 to 4,838 s each on 4 vCPUs (AMD EPYC, Intel Xeon).", "r²SCAN relaxation in our DFT code, 128 runs (164 atoms): 154 to 1,115 s each on 16 vCPUs (AMD EPYC, Intel Xeon).", "HSE06 single point in our DFT code, 4 runs (164 atoms): 474 to 1,267 s each on 16 vCPUs (AMD EPYC, Intel Xeon)."]}